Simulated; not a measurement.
{"subject": "A step of wet etching: the Sn–O bond of Sn(OH)₃–OSn(OH)₃, attacked in water by H₃O⁺ (hydrolysis), with 1 further water molecule", "context": "The cluster is a free molecule that stands for one site of SnO₂, with no lattice to hold it. A metal starts with at most four neighbours here, fewer than it has in many solids, and so may react far more easily than its film. Its levels include its uptake of water, which is taken to be fast, so they aren't like for like with a nonmetal's. It can take up only the case's own few waters, which it shares with any second metal, so it may still have too few. The etchant is met in acid baths. Clusters and etchants are crossed systematically, so this needn't be a workable etch, and one step's rate isn't a film's etch rate.", "cluster_smiles": "[OH][Sn]([OH])([OH])[O:2][Sn:1]([OH])([OH])[OH]", "etchant_smiles": "[OH3+:3]", "numbered_atoms": "1 is the centre, 2 leaves it, and 3 or an atom like it attacks. Protons on N, O, S and halogens are free to move, so the names are of the starting forms.", "total_charge": 1, "method": {"search": "A learned potential (OrbMol-v2), with a correction for the solvent that we fitted to DFT, searched at random for the complexes, intermediates and saddles, with protons passing directly or by way of the other molecules. It kept only paths on which the named etchant breaks the named bond, though a water may bind the centre too, and which leave the cluster's other bonds whole. So an attack by another of the molecules, on another bond or on a capping group may be faster. It also left out structures with a further bridge to a metal, which can be much lower. Most of that search ran on a quicker network that we taught to copy the potential, which then refined the lowest. A second search tried more of the waters on each metal, and other ways of sharing them and their protons, at the minima and saddles of the likelier paths, and a third did so again at those that then seemed to decide the barrier. DFT converged those that seemed clearly lower, and ωB97M-V chose among them. B3LYP-D4 binds each of a metal's ligands about 10 kJ/mol more weakly than ωB97M-V. That, and its liking for H₃O⁺, were then allowed for in choosing those forms, the paths and the side wells. All structures are closed shells, so no path by way of radicals, or of the solid's own electrons and holes, was searched.", "structures_and_vibrations": "B3LYP-D4 in PySCF, in a C-PCM continuum of water with SMD's radii (but at least 2 Å for metals), then converged the lowest candidates, followed each saddle downhill to both its ends by relaxations in short steps, and gave the vibrations, by differences of its forces. Its basis is def2-SVP on H to F, and def2-TZVP on heavier atoms without the main groups' f functions, with diffuse functions on N, chalcogens and halogens. Every structure, vibration and energy here is from DFT or beyond. ", "energies": "Final energies are single points by PySCF, in the def2-TZVPD basis with density fitting, in SMD's continuum of water at 25 °C, with SMD18's radii for Br and I and at least 2 Å for each metal. Elements past Kr have def2's scalar-relativistic core potentials, and there is no other relativity, no spin–orbit coupling and no counterpoise correction. The second continuum is C-PCM, with 1.2 times the van der Waals radii (1.32 Å for H, and at least 2.4 Å for metals) and no surface tensions. The values in a vacuum are on the same structures. There most ions with two or more negative charges don't bind their last electrons, which only the basis holds in. CCSD(T) is a composite estimate of its basis limit in a vacuum, with ωB97M-V's solvation energy added: Hartree–Fock in quadruple zeta, MP2's correlation extrapolated from triple and quadruple zeta (both by PySCF), and Psi4's DLPNO-CCSD(T) less its local MP2 in triple zeta, with its normal cut-offs, but for a tight one on pairs and looser ones on triples. The bases are jun-cc-pV(n+d)Z for H, B to F and Al to Cl, cc-pwCVnZ for the d block, and aug-cc-pwCVnZ less its highest diffuse shell for the heavier p block, with core potentials from Cu on. The d block's outer cores and the heavier p block's d shells are correlated, and other cores are frozen. On 14 small reactions of ours, the local approximation was 0.014 eV (0.6% of their mean size) from canonical CCSD(T) on average, and at most 0.04 eV (3%), and bound every complex a little too weakly.", "charges_and_bond_orders": "Charges, Wiberg's bond orders (both in intrinsic atomic orbitals) and frontier levels are ωB97M-V's in SMD. Atoms are numbered by their lines in that point's own structure, and angles are in degrees.", "free_energies": "A free energy adds to each method's energy the zero-point and thermal terms of a rigid rotor and harmonic oscillator, with Grimme's free-rotor entropy for soft modes, at 1 mol/L. Each state is the lowest arrangement that was found for it, with no symmetry number or entropy of conformers, so values are for one bond. Changes of conformer and of hydrogen bonds, the moves of protons away from an intermediate's centre or within the reactants' and products' complexes, and a metal's uptake of water are all taken to be fast.", "barriers_and_rates": "The barrier is the largest rise in free energy along the path, from the separate reactants, their complex, or any intermediate that is reached before that rise's top. B3LYP-D4, with estimated thermal terms, judges which minima off the path are so reached. But where such a minimum seemed deep enough to raise the barrier, and its way in lay within about 30 kJ/mol of that top, ωB97M-V at 25 °C settles it for all methods. Every method's barrier is along the path that is lowest by ωB97M-V, which needn't be its own lowest. Rates are Eyring's, with no tunnelling or recrossing. The continuum is that of pure water at 25 °C at every temperature, which is a rough stand-in for a hot or concentrated bath, and its own entropy is counted in the energy. Bringing molecules together costs a gas's entropy here, so a barrier from the separate reactants probably grows too fast with temperature, by roughly 15 kJ/mol in 100 K, and these rates give no reliable activation energy."}, "known_errors": "These calculations missed their check against measurements, in every method. On 31 measured rates of molecules in water, ωB97M-V's barriers are 13 kJ/mol (17%) off on average, which is over a hundredfold in rate. It orders 49 of 53 clearly different pairs of molecules' rates rightly, but its differences are about as far off as the measured ones are large. Against 19 etch rates of Si, Ge and their compounds, each taken as one site's barrier, it's 27 kJ/mol (30%) off, and orders only 16 of 21 clear pairs rightly, so it doesn't predict selectivities. Its 22 activation energies are 30 kJ/mol (51%) too low on average. No molecule tested an oxidation, fluoride's attack on Si, or any bond of Si or Ge but Si–O, and nothing tested HfO₂, ZrO₂, a low-k film or any III–V compound but AlN. For metals, ωB97M-V's barriers are 15 kJ/mol (29%) too low on average for eight exchanges on dissolved Al and Ga. Against nine etch rates of metals' oxides they are 44 (54%) too low, and order only 8 of 14 clear pairs rightly. The continuum alone hydrates a small ion too weakly, so with few waters the separate reactants lie too high, by tens of kJ/mol where there are none, and the levels above them are too low. The barrier can still be much higher, with so little water to carry a proton or hydrate the group that leaves. Water's own path also runs in such a bath, so a barrier above water's doesn't mean that this etchant slows the step. In our own tests, three new searches in place of the one, with an earlier and less thorough way of following them up, moved 102 barriers by 4 kJ/mol (6%) on average, 13 of them by over 10, and by at most 26. Converging and vibrating the structures again in a triple-zeta basis on every atom moved 21 smaller cases' barriers by 1.2 kJ/mol (1.4%) on average, and by at most 4. The forces leave out the grid's response. Adding it, on a finer grid, moved 34 structures' free energies by 0.3 kJ/mol on average (0.4% of a typical barrier), and by at most 3.", "separate_reactants": {"about": "The zero of every level is the cluster alone at 1 mol/L, and the etchant together with its waters at 1 mol/L, each in the continuum. Its metal has taken up no more water there, so the other levels include any that it then binds.", "cluster": {"centre": "Sn6", "centre's_charge": 2.04, "centre's_neighbours": [{"atoms": "Sn6–O5", "group": "O(Sn), which leaves", "length_ang": 1.967, "bond_order": 0.71, "charge": -1.03, "hydrogen_bonds_accepted": 0}, {"atoms": "Sn6–O7", "group": "OH", "length_ang": 1.975, "bond_order": 0.72, "charge": -0.91, "hydrogen_bonds_accepted": 0, "angle_from_the_leaving_atom": 105}, {"atoms": "Sn6–O8", "group": "OH", "length_ang": 1.995, "bond_order": 0.66, "charge": -0.9, "hydrogen_bonds_accepted": 1, "angle_from_the_leaving_atom": 103}, {"atoms": "Sn6–O9", "group": "OH", "length_ang": 1.979, "bond_order": 0.71, "charge": -0.91, "hydrogen_bonds_accepted": 0, "angle_from_the_leaving_atom": 114}], "highest_filled_eV": -11.376, "lowest_empty_eV": -0.592}, "etchant_with_its_waters": {"molecules": "H₃O⁺ + H₂O", "highest_filled_eV": -13.067}}, "mechanism": "hydrolysis, in which the metal's uptake of water isn't counted as a step of its own", "lowest_path_found": [{"point": "the reactants' complex", "molecules": "Sn₂H₁₁O₉⁺", "free_energy_at_25_C_kJ_per_mol": {"ωB97M-V": -48.8, "PBE0-D3(BJ)": -40.3, "r²SCAN-D4": -52.3, "LC-ωPBE-D3(BJ)": -45.6, "ωB97M-V in C-PCM": -58.1}, "energy_without_thermal_terms_by_ωB97M-V_kJ_per_mol": -117.3, "centre": "Sn6", "centre's_charge": 2.04, "centre's_neighbours": [{"atoms": "Sn6–O5", "group": "OH(Sn), which leaves", "length_ang": 2.116, "bond_order": 0.42, "charge": -0.85, "hydrogen_bonds_accepted": 0}, {"atoms": "Sn6–O7", "group": "OH₂", "length_ang": 2.118, "bond_order": 0.41, "charge": -0.71, "hydrogen_bonds_accepted": 0, "angle_from_the_leaving_atom": 81}, {"atoms": "Sn6–O8", "group": "OH", "length_ang": 2.011, "bond_order": 0.6, "charge": -0.86, "hydrogen_bonds_accepted": 1, "angle_from_the_leaving_atom": 84}, {"atoms": "Sn6–O9", "group": "OH", "length_ang": 2.006, "bond_order": 0.66, "charge": -0.93, "hydrogen_bonds_accepted": 0, "angle_from_the_leaving_atom": 166}, {"atoms": "Sn6–O11", "group": "OH", "length_ang": 1.983, "bond_order": 0.71, "charge": -0.91, "hydrogen_bonds_accepted": 0, "angle_from_the_leaving_atom": 86}]}, {"point": "saddle 1", "what": "Between the two ends of its descents, Sn6–O5 breaks.", "unstable_mode_per_cm": "61i", "that_mode_mostly_changes": ["O5–Sn6"], "free_energy_at_25_C_kJ_per_mol": {"ωB97M-V": -14.0, "PBE0-D3(BJ)": -8.1, "r²SCAN-D4": -12.8, "LC-ωPBE-D3(BJ)": -10.0, "ωB97M-V in C-PCM": -11.7}, "energy_without_thermal_terms_by_ωB97M-V_kJ_per_mol": -86.1, "centre": "Sn6", "centre's_charge": 2.02, "centre's_neighbours": [{"atoms": "Sn6–O5", "group": "OH(Sn), which leaves", "length_ang": 3.219, "bond_order": 0.04, "charge": -0.89, "hydrogen_bonds_accepted": 1}, {"atoms": "Sn6–O7", "group": "OH", "length_ang": 1.978, "bond_order": 0.72, "charge": -0.92, "hydrogen_bonds_accepted": 0, "angle_from_the_leaving_atom": 163}, {"atoms": "Sn6–O8", "group": "OH", "length_ang": 2.012, "bond_order": 0.6, "charge": -0.85, "hydrogen_bonds_accepted": 1, "angle_from_the_leaving_atom": 77}, {"atoms": "Sn6–O9", "group": "OH", "length_ang": 1.967, "bond_order": 0.74, "charge": -0.92, "hydrogen_bonds_accepted": 0, "angle_from_the_leaving_atom": 83}, {"atoms": "Sn6–O11", "group": "OH", "length_ang": 1.976, "bond_order": 0.71, "charge": -0.91, "hydrogen_bonds_accepted": 0, "angle_from_the_leaving_atom": 64}]}, {"point": "the products' complex", "molecules": "SnH₇O₅⁺ + SnH₄O₄", "free_energy_at_25_C_kJ_per_mol": {"ωB97M-V": -15.5, "PBE0-D3(BJ)": -13.1, "r²SCAN-D4": -14.8, "LC-ωPBE-D3(BJ)": -13.0, "ωB97M-V in C-PCM": -4.3}, "energy_without_thermal_terms_by_ωB97M-V_kJ_per_mol": -88.3, "centre": "Sn6", "centre's_charge": 2.03, "centre's_neighbours": [{"atoms": "Sn6–O5", "group": "OH(Sn), which leaves", "length_ang": 3.824, "bond_order": 0, "charge": -0.87, "hydrogen_bonds_accepted": 1}, {"atoms": "Sn6–O7", "group": "OH", "length_ang": 1.97, "bond_order": 0.74, "charge": -0.9, "hydrogen_bonds_accepted": 0}, {"atoms": "Sn6–O8", "group": "OH", "length_ang": 1.976, "bond_order": 0.72, "charge": -0.93, "hydrogen_bonds_accepted": 0}, {"atoms": "Sn6–O9", "group": "OH", "length_ang": 1.966, "bond_order": 0.74, "charge": -0.93, "hydrogen_bonds_accepted": 0}, {"atoms": "Sn6–O11", "group": "OH", "length_ang": 2.017, "bond_order": 0.59, "charge": -0.86, "hydrogen_bonds_accepted": 1}]}], "barrier": {"at_25_C_kJ_per_mol": {"ωB97M-V": 34.7, "PBE0-D3(BJ)": 32.2, "r²SCAN-D4": 39.5, "LC-ωPBE-D3(BJ)": 35.6, "ωB97M-V in C-PCM": 53.8}, "range_over_the_methods_kJ_per_mol": 21.6, "that_range_as_percent_of_ωB97M-V's_barrier": 62, "by_ωB97M-V_it_runs": "from the reactants' complex to saddle 1", "its_parts_by_ωB97M-V_kJ_per_mol": {"energy_in_a_vacuum": 103.7, "the_continuum": -72.5, "zero_point_energy": 2.8, "thermal_enthalpy": -1.3, "minus_T_times_entropy": 2.1}, "the_same_rise_by_the_structures'_B3LYP-D4_kJ_per_mol": 33.8}, "rates": [{"celsius": 25, "barrier_by_ωB97M-V_kJ_per_mol": 34.7, "log10_of_the_rate_per_second_with_1_mol_per_L_of_etchant": {"ωB97M-V": 6.7, "PBE0-D3(BJ)": 7.1, "r²SCAN-D4": 5.9, "LC-ωPBE-D3(BJ)": 6.6, "ωB97M-V in C-PCM": 3.4}}, {"celsius": 80, "barrier_by_ωB97M-V_kJ_per_mol": 35.1, "log10_of_the_rate_per_second_with_1_mol_per_L_of_etchant": {"ωB97M-V": 7.7, "PBE0-D3(BJ)": 8.0, "r²SCAN-D4": 7.0, "LC-ωPBE-D3(BJ)": 7.6, "ωB97M-V in C-PCM": 4.9}}, {"celsius": 160, "barrier_by_ωB97M-V_kJ_per_mol": 35.7, "log10_of_the_rate_per_second_with_1_mol_per_L_of_etchant": {"ωB97M-V": 8.7, "PBE0-D3(BJ)": 9.0, "r²SCAN-D4": 8.1, "LC-ωPBE-D3(BJ)": 8.6, "ωB97M-V in C-PCM": 6.5}}], "net_reaction": {"about": "That bond's reaction with the neutral reagent, between separate molecules in the continuum with no explicit water, each at 1 mol/L but for water, which is pure. Against eight measured equilibria, ωB97M-V's net reactions are 28 kJ/mol (109%) too favourable for the four in which HF replaces a borate's OH, and 6 (47%) off on average for the rest.", "smiles": "O + [OH][Sn]([OH])([OH])[O][Sn]([OH])([OH])[OH] >> [OH][Sn]([OH])([OH])[OH] + [OH][Sn]([OH])([OH])[OH]", "free_energy_at_25_C_kJ_per_mol": {"ωB97M-V": -12.3, "PBE0-D3(BJ)": -11.3, "r²SCAN-D4": -11.2, "LC-ωPBE-D3(BJ)": -11.4, "CCSD(T)": -8.0, "ωB97M-V in C-PCM": -9.2}, "energy_without_thermal_terms_by_ωB97M-V_kJ_per_mol": 21.3}, "starts_in_the_search": 11519, "series": ["M(OH)₃–OM(OH)₃, in which what changes is the element M", "Sn(OH)₃ bound to a metal through O, in which what changes is the group that leaves", "Sn(OH)₃–OSn(OH)₃ with each etchant"], "structures_ang": {"the separate cluster": ["O -0.421 2.334 -2.634", "Sn 0.180 0.632 -1.827", "O -1.184 -0.805 -1.900", "O 1.748 0.266 -2.974", "O 0.705 0.895 0.064", "Sn 0.072 -0.106 1.635", "O -0.636 1.274 2.857", "O -1.339 -1.302 0.886", "O 1.493 -1.067 2.622", "H -1.204 2.687 -2.177", "H -1.347 -1.128 -0.982", "H 2.152 -0.593 -2.761", "H -0.697 0.946 3.771", "H -1.331 -2.187 1.290", "H 1.810 -1.846 2.132"], "the reactants' complex": ["O 2.324 -2.416 -0.090", "Sn 1.739 -0.616 -0.684", "O 0.279 -0.300 -2.180", "O 3.067 -0.192 -2.126", "O 0.005 -0.996 0.473", "Sn -1.737 0.122 0.911", "O -0.284 1.494 1.612", "O -1.947 0.207 -1.088", "O -3.067 1.515 1.473", "O 1.936 1.003 0.493", "O -2.304 -1.455 1.972", "H 3.131 -2.688 -0.558", "H -0.662 -0.032 -1.844", "H 3.966 -0.439 -1.855", "H -0.554 2.429 1.652", "H -2.516 0.939 -1.381", "H -3.969 1.155 1.475", "H 0.540 0.273 -2.923", "H 0.653 1.420 1.182", "H 2.485 1.700 0.097", "H 0.015 -1.872 0.897", "H -3.100 -1.250 2.491"], "saddle 1": ["O 1.719 1.033 -0.665", "Sn 1.543 -0.706 0.277", "O 2.430 -1.760 -1.457", "O 2.997 -1.568 1.285", "O -0.262 -1.471 -0.020", "Sn -2.258 1.027 -0.389", "O -3.867 2.139 -0.683", "O -1.569 1.256 1.488", "O -0.830 1.672 -1.578", "O 0.714 0.271 1.992", "O -3.063 -0.755 -0.669", "H 2.316 0.986 -1.432", "H 1.951 -1.697 -2.304", "H 2.913 -1.388 2.238", "H -3.659 3.089 -0.687", "H -2.222 0.997 2.162", "H 0.078 1.461 -1.245", "H 2.646 -2.702 -1.328", "H 1.279 0.945 2.410", "H -0.214 0.693 1.825", "H -0.247 -2.092 -0.768", "H -2.395 -1.430 -0.453"], "the products' complex": ["O 0.014 -1.456 3.258", "Sn 0.257 -0.918 1.378", "O 1.742 -2.568 1.334", "O -1.096 0.736 1.527", "O -0.849 -1.753 -0.043", "Sn -0.456 1.411 -2.155", "O -0.874 2.366 -3.826", "O 1.486 1.347 -1.796", "O -1.354 -0.328 -2.346", "O 1.663 0.344 0.783", "O -1.338 2.218 -0.531", "H -0.625 -0.878 3.710", "H 1.454 -3.417 1.716", "H -1.202 1.358 0.709", "H -1.039 3.126 -0.346", "H 1.618 0.996 -0.879", "H -1.195 -0.872 -1.533", "H 2.132 -2.774 0.464", "H -0.387 3.205 -3.904", "H 2.553 -0.024 0.919", "H -0.514 -2.635 -0.281", "H -1.991 0.515 1.841"]}, "run_times": ["search by a learned potential (OrbMol-v2) plus a model of solvation, 5 runs (7 to 22 atoms): 55 to 1,459 s each on 16 vCPUs (AMD EPYC).", "convergence of saddles, with the descents to their ends, by B3LYP-D4 in C-PCM water, in PySCF (22 atoms): 696 s on 8 vCPUs (AMD EPYC).", "relaxation of the lowest candidates by B3LYP-D4 in C-PCM water, in PySCF, 3 runs (15 to 22 atoms): 288 to 787 s each on 8 vCPUs (AMD EPYC).", "vibrations by B3LYP-D4 in C-PCM water, in PySCF, 4 runs (15 to 22 atoms): 254 to 854 s each on 16 vCPUs (AMD EPYC, Intel Xeon).", "def2-TZVPD single points in PySCF, in four functionals in SMD water, and in ωB97M-V also in C-PCM and a vacuum, 7 runs (3 to 22 atoms): 18 to 1,153 s each on 4 vCPUs (AMD EPYC, Intel Xeon).", "search by a learned potential (OrbMol-v2) plus a model of solvation, 3 runs (3 to 9 atoms): 10 to 143 s each on 4 vCPUs (AMD EPYC).", "relaxation of the lowest candidates by B3LYP-D4 in C-PCM water, in PySCF, 3 runs (3 to 9 atoms): 15 to 108 s each on 4 vCPUs (AMD EPYC).", "vibrations by B3LYP-D4 in C-PCM water, in PySCF, 3 runs (3 to 9 atoms): 7 to 149 s each on 4 vCPUs (AMD EPYC, Intel Xeon)."]}